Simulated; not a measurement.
{"formula": "CdFe2O4", "space_group": "Fd-3m", "property": "lattice thermal conductivity", "of": {"temperature_K": 600}, "method": {"name": "the phonons' Boltzmann equation with three-phonon, four-phonon and isotope scattering but none by spins, and wave-like tunnelling between branches, on forces from r²SCAN+U", "program": "The DFT code, phono3py 4.13 and FourPhonon 1.3, with our own scripts for the force constants", "known_error": "In our test of r²SCAN near 300 K on 7 crystals with such strongly damped phonons, it was typically a factor of 1.4 from the measured value, and mostly too low. None of those was a metal or a magnet, or held hydrogen."}, "notes": ["The crystal is taken as perfectly ordered, and any mixing of its elements on one kind of site, as in a solid solution, would usually lower the conductivity, and greatly if their masses differ widely.", "The conductivity is a mean over directions, for the perfect lattice as it is at 0 K, whether or not that survives to this temperature.", "The force constants were fitted to the forces in 22 randomly displaced supercells, with Born charges found by perturbation theory with PBEsol+U, on the crystal as relaxed in that, with a U of 3.5 eV on Fe.", "The strongest bonds set the cubic forces' share, which says little of a loosely held atom.", "The carriers' medians are weighted by the heat that each mode carries, and that of the free path needn't be the product of the other two. These medians follow whichever modes still carry the heat, so more scattering can raise them.", "Branches are counted from the lowest at each wavevector.", "The phonons' mesh has 729 wavevectors, and a listed mode's share of the heat is that of all its equivalent wavevectors together. The modes nearest Γ also stand for the longer waves that the mesh misses, so their shares, and those of the lowest frequencies, depend on the mesh.", "Tunnelling between branches is in the conductivity, and is left out of the shares of the heat and of the medians.", "The heat capacity and the diffusivity too are the vibrations' alone.", "Wavevectors q are in the reciprocal axes of the conventional cell.", "The remaining notes are on the crystal's structure and ground state.", "In our tests on oxides, the gap in r²SCAN with a U missed measured ones by 0.5 eV on average, and was about as often too wide as too narrow.", "r²SCAN+U can choose the wrong magnetic order, or give one to a crystal that really has none."], "caution": "Some of these results are doubtful; see the notes after them.", "values": {"conductivity_W_per_m_K": 4.9, "isotopically_pure_conductivity_W_per_m_K": 4.9, "conductivity_in_100_nm_grains_W_per_m_K": 3.5, "frequency_below_which_heat_is_carried_in_100_nm_grains_cm-1": {"50%": 74, "90%": 229}, "percent_of_heat_by_the_lowest_three_branches_in_100_nm_grains": 68, "lattice_thermal_diffusivity_mm2_per_s": 1.5, "isochoric_heat_capacity_MJ_per_m3_K": 3.27, "heat_carriers": {"median_free_path_nm": 32, "median_speed_km_per_s": 3.0, "median_lifetime_ps": 8.7, "percent_of_heat_capacity_that_carries_half_the_heat": 0.58}, "frequency_below_which_heat_is_carried_cm-1": {"50%": 56, "90%": 204}, "percent_of_heat_by_frequency_cm-1": {"0 to 50": 43, "50 to 100": 35, "100 to 150": 4, "150 to 200": 7, "200 to 250": 5, "250 to 300": 2, "over 300": 4}, "percent_of_heat_by_branch": {"1": 24, "2": 29, "3": 25, "4": 1, "5": 1, "6": 1, "7 to 42": 20}, "modes_that_carry_the_most_heat": [{"branch": 3, "at": "q = (1/9, 1/9, 1/9)", "equivalent_wavevectors": 8, "frequency_cm-1": 50, "speed_km_per_s": 6.5, "lifetime_ps": 23, "percent_of_heat": 11.5}, {"branch": 1, "at": "q = (2/9, 0, 0)", "equivalent_wavevectors": 6, "frequency_cm-1": 30, "speed_km_per_s": 3.3, "lifetime_ps": 47, "percent_of_heat": 4.4}, {"branch": 2, "at": "q = (2/9, 0, 0)", "equivalent_wavevectors": 6, "frequency_cm-1": 30, "speed_km_per_s": 3.3, "lifetime_ps": 47, "percent_of_heat": 4.4}, {"branch": 3, "at": "q = (2/9, 0, 0)", "equivalent_wavevectors": 6, "frequency_cm-1": 51, "speed_km_per_s": 5.8, "lifetime_ps": 15, "percent_of_heat": 4.1}, {"branch": 2, "at": "q = (2/9, 2/9, 0)", "equivalent_wavevectors": 12, "frequency_cm-1": 42, "speed_km_per_s": 3.3, "lifetime_ps": 26, "percent_of_heat": 3.9}, {"branch": 2, "at": "q = (1/9, 1/9, 1/9)", "equivalent_wavevectors": 8, "frequency_cm-1": 20, "speed_km_per_s": 2.6, "lifetime_ps": 45, "percent_of_heat": 3.7}, {"branch": 1, "at": "q = (1/9, 1/9, 1/9)", "equivalent_wavevectors": 8, "frequency_cm-1": 20, "speed_km_per_s": 2.6, "lifetime_ps": 45, "percent_of_heat": 3.7}, {"branch": 3, "at": "q = (1/3, 1/9, 1/9)", "equivalent_wavevectors": 24, "frequency_cm-1": 85, "speed_km_per_s": 5.0, "lifetime_ps": 5.9, "percent_of_heat": 3.6}], "heat_capacity_weighted_anharmonic_linewidth_percent_of_frequency": 5.8, "cubic_forces_at_classical_thermal_displacements_percent_of_harmonic": 24, "four_phonon_percent_of_heat_carrying_phonons_scattering": 10, "tunnelling_percent_of_conductivity": 14}, "structure": {"origin_choice": 2, "cell": {"a": 8.733}, "sites": [["Cd", "8a", 0.125, 0.125, 0.125], ["Fe", "16d", 0.5, 0.5, 0.5], ["O", "32e", 0.2673, 0.2673, 0.2673]], "relaxed_in": "r²SCAN+U (U = 2.5 eV on Fe)", "starting_structure": "a calculated one from the Materials Project"}, "ground_state": {"method": "r²SCAN+U", "program": "dft", "energy_above_hull_meV_per_atom": 15, "magnetic_order": "antiferromagnetic"}, "notes_on_the_results": {"notes": ["The forces are those of the antiferromagnetic state that was calculated, at 0 K. Its spins then have less symmetry than the crystal, so the fit averages the force constants over their domains, and misses the harmonic forces by 3.0%. Heat that the spins carry is left out, and so is their scattering of phonons. That scattering would lower the lattice's part, above all where the spins are disordered. In our test at 300 K, MnF₂, MnO and MnTe, and NiO and Fe₂O₃ with a U, came out at 0.7 to 1.4 times their measured conductivities, but Cr₂O₃ at 3.4 times.", "The conductivity would be 10% higher without four-phonon scattering, and unchanged in the relaxation-time approximation.", "Our own correction for the longest sound waves, which phono3py's mesh samples poorly, gives 13% of the conductivity.", "The grains' walls are taken to scatter every phonon. The conductivity in grains includes 0.65 W/(m K) of tunnelling, which was calculated again with the walls' scattering added to the modes' widths.", "Tunnelling isn't calculated again for the mean values without four-phonon scattering and with one isotope of each element, but is held at 0.68 W/(m K).", "By the fitted force constants, the lowest optical mode at Γ is 127 cm⁻¹, with 96% of its kinetic energy on Cd; and the lowest mode of the waves that double the cell, at L, is 67 cm⁻¹, moving the atoms mostly across the wavevector, with 44% of its kinetic energy on Cd, 38% on Fe and 18% on O. A mode can be low because its atoms are heavy, so these shares needn't show which atom is held most loosely.", "At 600 K its phonons are strongly damped. Heat then also shifts their frequencies, which is left out, and can change the value by a third or more.", "A separate calculation of its harmonic spectrum, by frozen waves, found no imaginary mode at its own wavevectors.", "The remaining notes are on the crystal's structure and ground state.", "In its magnetic order, a distortion strains the crystal by up to 0.5%, which is averaged out in the structure that is given."]}, "run_times": {"this_property": ["Drawing of randomly displaced supercells: 2 s on 4 vCPUs (AMD EPYC).", "r²SCAN+U single point, 26 runs (spin-polarised): from 17 s (84 atoms, 4 k-points) to 85 s (140 atoms, 6 k-points) on 16 vCPUs (AMD EPYC), summing to 17 min.", "PBEsol+U single point, 2 runs (28 atoms, spin-polarised): 13 s (36 k-points) and 52 s (108 k-points) on 4 vCPUs (AMD EPYC).", "PBEsol+U relaxation (28 atoms, 36 k-points, spin-polarised, 5 steps): 12 s on 16 vCPUs (AMD EPYC).", "PBEsol+U single point with band energies, 3 runs (28 atoms, 108 k-points, spin-polarised): from 16 s (bands at 6 k-points) to 31 s (bands at 43 k-points) on 16 vCPUs (AMD EPYC), summing to 66 s.", "PBEsol+U DFPT permittivity and Born charges with their ground state (28 atoms, 54 k-points, further k-points of its own for the field's response, spin-polarised): 64 s on 16 vCPUs (AMD EPYC).", "phono3py and FourPhonon, phonon Boltzmann transport with three-phonon scattering and randomly sampled four-phonon processes, after a fit of force constants to given forces (14 atoms, 729 three-phonon q-points): 1.7 min on 16 vCPUs (AMD EPYC).", "Together these used 5.6 vCPU-hours."]}}